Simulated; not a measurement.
{"material": "amorphous SiO₂/largely crystalline HfO₂ with an oxide layer of 75% Ac and 25% Ga", "family": "dipole layers between amorphous silica and largely crystalline hafnia", "design": {"dopant": "Ac", "codopant": "Ga", "share": 25}, "added_cations_1e14_per_cm2": {"Ac": 5.44, "Ga": 1.81}, "method": "Learned potentials made this structure. NEP89 quenched the two films, and PET-MAD relaxed them, and then, with every mass set to 25 u, melted the middle of the stack at 5000 K, held it at 3200 K for 4.5 ps, cooled it to 1400 K in 9 ps and then to 100 K, and relaxed it. r²SCAN at 500 eV (PAW, Γ point, dipole correction) then relaxed it for up to 12 steps, towards 0.12 eV/Å. Atoms tagged 0 stayed where the potentials put them, and those tagged 2 moved as one body. The undoped stacks' and crystalline oxides' values were calculated beforehand in the DFT code, with the same PAW files. A threshold shift is the vacuum step of a blank, which is the same stack with a layer of HfO₂, less this stack's.", "check_against_measurements": "This method missed its check: for six elements, differences between mean shifts were 0.32 V off, where 0.25 was allowed and predicting no change gives 0.44. That supports a large change's direction, and not its size. The other quantities are unchecked. No measured shift was compared for Ac. No measured shift was compared for Ga.", "limits": "There is no silicon channel, gate metal or fixed charge, and the layer was put at the interface by hand. The potentials have no explicit long-range electrostatics. PET-MAD's energies favour large dipoles more than r²SCAN's do, so it probably exaggerates differences between layers. The slab's free faces can set its gap. The melt's height is fixed by an assumed volume for each oxide, which the added thickness mostly repeats.", "note": "This is one small glass. Its step scatters from glass to glass by 0.6 to 1.2 V, depending on the layer, so only the mean of many is a prediction. A state's shares are as the DFT code divides it among the atoms, and another division would give other shares.", "zero_of_the_shifts": "The blank only adds HfO₂ to HfO₂, which should shift nothing, yet its vacuum step lies 0.26 ± 0.05 V from that of the stack with no layer, for an unknown cause. So the zero of these shifts is unsure by about that much, and those from the blank were mostly more negative than the measured ones.", "threshold_shift_of_all_cells_V": {"mean": -0.491, "standard_error": 0.072, "cells": 126, "mean_from_the_stack_with_no_layer": -0.238}, "r2SCAN": {"vacuum_step_hafnia_less_silica_eV": -1.031, "slab_gap_eV": 3.91, "highest_filled_state_shares": {"O": 0.95, "Si": 0.0, "Hf": 0.04, "Ga": 0.0, "Ac": 0.0}, "lowest_empty_state_shares": {"O": 0.63, "Si": 0.04, "Hf": 0.13, "Ga": 0.07, "Ac": 0.14}, "threshold_shift_V": -0.321, "largest_force_left_eV_per_angstrom": 0.025, "dopants": {"Ac": {"effective_coordination_number": 5.7, "oxygen_bond_angstrom": 2.55, "share_of_its_oxygens_on_Si": 0.31, "share_of_its_oxygens_on_Hf": 0.62}, "Ga": {"effective_coordination_number": 4.3, "oxygen_bond_angstrom": 1.896, "share_of_its_oxygens_on_Si": 0.33, "share_of_its_oxygens_on_Hf": 0.56}}, "Si_O_Si_bridges": 43, "oxygens_on_one_Si": 10, "O_O_bonds": 0}, "structure_from_the_learned_potentials": {"cell_angstrom": [10.5, 10.5, 29.0], "elements": "O O O O Si O O Si O Si O Si O O O O O Si Si O O Si Si Si O Si O O O Si O O O Si Si O O O Si O Si O O Si O Si O O Si O O O O O Si O O O O O O Si O Si Si O O O Si O O Si O O Hf O O O O O Hf O Hf Hf O O O Hf Hf O Hf Hf O O Hf Hf O O O O O O O O O Hf O O Hf Hf O O O O O O O Hf O O O Hf Hf Hf O Hf Hf O O O Hf O O O Hf O O O Hf O Hf O Hf O Ga Ac O O O O Ac O O O Ac Ac O Ac O Ac O O O Ga", "tags": "11101010110011101010101001111111010100000111000000000001100111001111000111221212221211212222211111112212122121221211212111211122221221122111212211111111111111111111", "positions_angstrom": [[2.527, 5.847, 11.282], [7.717, 8.064, 9.645], [7.22, 4.44, 14.837], [5.884, 2.443, 5.359], [0.813, 1.936, 11.334], [0.564, 1.267, 5.274], [7.185, 1.989, 11.941], [8.22, 1.629, 8.159], [8.912, 5.891, 8.984], [4.207, 5.675, 11.302], [4.979, 0.571, 7.124], [3.121, 4.092, 7.542], [9.372, 9.578, 11.805], [0.607, 9.313, 9.742], [5.39, 2.12, 14.911], [8.508, 2.124, 5.119], [1.187, 0.424, 11.833], [9.2, 8.319, 5.736], [1.514, 8.296, 8.857], [8.0, 7.351, 5.13], [5.77, 0.867, 9.791], [5.835, 0.018, 8.377], [0.382, 9.508, 11.34], [1.862, 1.843, 8.636], [3.276, 1.653, 5.49], [4.409, 7.792, 8.932], [8.492, 1.935, 9.694], [2.913, 4.98, 8.905], [0.428, 4.572, 10.211], [1.724, 5.503, 9.877], [8.371, 4.232, 10.959], [1.047, 6.82, 9.306], [7.012, 6.582, 7.407], [9.448, 5.344, 10.387], [3.934, 6.487, 6.029], [3.027, 8.505, 9.395], [9.583, 1.3, 7.356], [5.411, 6.386, 5.334], [4.66, 1.943, 6.309], [0.157, 7.94, 5.087], [6.974, 6.236, 5.806], [3.242, 2.143, 16.451], [3.195, 1.987, 9.592], [8.447, 2.637, 11.117], [1.915, 0.639, 7.544], [9.534, 1.0, 5.752], [1.792, 3.168, 7.674], [2.84, 7.321, 5.169], [8.152, 7.243, 8.367], [7.395, 0.229, 7.971], [2.162, 9.77, 5.283], [4.149, 7.168, 7.47], [7.429, 4.682, 5.488], [3.195, 5.057, 6.254], [1.643, 8.293, 5.666], [4.539, 1.648, 11.88], [4.814, 6.725, 10.15], [9.048, 9.944, 5.485], [7.467, 2.858, 7.401], [9.635, 6.413, 11.567], [4.367, 4.067, 10.951], [5.938, 0.911, 11.415], [4.41, 3.12, 7.398], [1.981, 0.748, 5.899], [3.589, 2.646, 11.034], [0.672, 1.8, 9.725], [5.451, 8.998, 8.721], [2.108, 2.839, 11.779], [7.337, 3.072, 5.793], [9.196, 7.953, 7.339], [1.437, 8.235, 7.263], [4.198, 1.18, 15.491], [9.672, 1.375, 16.558], [4.817, 10.407, 16.279], [2.084, 0.663, 23.485], [0.332, 7.062, 23.909], [7.472, 9.931, 15.243], [2.088, 9.91, 21.901], [6.182, 8.746, 18.022], [5.585, 9.917, 21.898], [9.084, 0.664, 23.483], [5.585, 7.39, 22.098], [2.077, 9.872, 19.278], [5.584, 0.667, 23.482], [0.364, 0.344, 14.521], [1.933, 5.148, 18.58], [5.584, 2.14, 22.092], [1.26, 1.268, 16.124], [7.336, 8.504, 22.381], [7.335, 4.622, 23.854], [5.584, 5.916, 23.486], [0.336, 3.249, 22.383], [3.836, 4.621, 23.858], [10.337, 3.344, 20.098], [6.02, 8.789, 16.104], [2.566, 7.354, 16.266], [4.776, 5.922, 12.768], [1.504, 10.212, 17.192], [2.497, 7.962, 18.234], [9.99, 4.784, 15.454], [0.335, 4.619, 23.855], [9.085, 7.385, 22.088], [8.975, 3.833, 17.929], [7.338, 7.064, 23.908], [7.163, 3.436, 20.236], [7.336, 3.254, 22.381], [2.085, 7.382, 22.095], [1.816, 8.423, 14.806], [3.834, 8.502, 22.385], [9.765, 2.053, 18.551], [7.335, 9.872, 23.856], [0.333, 9.869, 23.852], [0.391, 0.593, 19.486], [2.085, 2.132, 22.094], [3.655, 8.893, 20.24], [7.551, 8.676, 20.212], [3.833, 7.062, 23.913], [8.763, 4.642, 19.833], [9.086, 2.136, 22.094], [4.172, 6.163, 19.986], [3.9, 3.321, 20.242], [3.033, 3.054, 18.436], [3.834, 3.253, 22.383], [5.424, 4.635, 19.753], [7.576, 7.103, 16.428], [7.765, 7.456, 18.496], [2.084, 5.913, 23.487], [5.584, 4.668, 21.9], [3.834, 1.812, 23.909], [3.836, 9.871, 23.858], [9.321, 9.799, 19.839], [7.334, 1.814, 23.907], [9.082, 9.913, 21.898], [2.562, 5.61, 15.282], [0.18, 5.061, 17.361], [9.086, 4.662, 21.897], [0.335, 1.811, 23.913], [7.04, 5.868, 19.435], [2.394, 6.727, 19.815], [9.556, 6.178, 18.732], [9.084, 5.915, 23.481], [0.573, 6.895, 16.579], [0.336, 8.499, 22.38], [2.087, 4.661, 21.902], [1.76, 9.939, 13.677], [7.835, 1.854, 14.842], [0.582, 8.549, 20.215], [1.29, 8.586, 12.353], [4.685, 4.061, 17.886], [9.853, 2.347, 11.95], [5.572, 0.027, 19.588], [8.23, 0.87, 19.176], [3.292, 1.019, 19.001], [1.067, 2.896, 17.527], [4.848, 4.842, 15.019], [9.766, 8.958, 15.817], [6.243, 10.033, 12.122], [0.796, 6.287, 13.463], [4.629, 7.369, 15.766], [7.637, 8.055, 11.916], [9.096, 7.144, 14.138], [9.166, 8.856, 18.094], [2.948, 0.666, 14.524], [8.401, 5.779, 15.219]]}, "structure_after_r2SCAN": {"cell_angstrom": [10.5, 10.5, 29.0], "elements": "O O O O Si O O Si O Si O Si O O O O O Si Si O O Si Si Si O Si O O O Si O O O Si Si O O O Si O Si O O Si O Si O O Si O O O O O Si O O O O O O Si O Si Si O O O Si O O Si O O Hf O O O O O Hf O Hf Hf O O O Hf Hf O Hf Hf O O Hf Hf O O O O O O O O O Hf O O Hf Hf O O O O O O O Hf O O O Hf Hf Hf O Hf Hf O O O Hf O O O Hf O O O Hf O Hf O Hf O Ga Ac O O O O Ac O O O Ac Ac O Ac O Ac O O O Ga", "tags": "11101010110011101010101001111111010100000111000000000001100111001111000111221212221211212222211111112212122121221211212111211122221221122111212211111111111111111111", "positions_angstrom": [[2.523, 5.872, 11.276], [7.674, 8.061, 9.611], [7.075, 4.496, 14.717], [5.884, 2.443, 5.359], [0.773, 1.97, 11.292], [0.564, 1.267, 5.274], [7.146, 2.008, 11.891], [8.22, 1.629, 8.159], [8.927, 5.879, 8.914], [4.201, 5.716, 11.276], [4.979, 0.571, 7.124], [3.121, 4.092, 7.542], [9.238, 9.693, 11.672], [0.541, 9.35, 9.656], [5.222, 2.253, 14.769], [8.508, 2.124, 5.119], [1.13, 0.44, 11.732], [9.2, 8.319, 5.736], [1.49, 8.316, 8.856], [8.0, 7.351, 5.13], [5.752, 0.893, 9.766], [5.835, 0.018, 8.377], [0.247, 9.548, 11.247], [1.862, 1.843, 8.636], [3.276, 1.653, 5.49], [4.383, 7.815, 8.922], [8.494, 1.914, 9.685], [2.883, 4.988, 8.892], [0.405, 4.605, 10.222], [1.709, 5.524, 9.883], [8.324, 4.236, 10.884], [1.036, 6.842, 9.312], [7.012, 6.582, 7.407], [9.408, 5.361, 10.344], [3.934, 6.487, 6.029], [3.006, 8.539, 9.383], [9.583, 1.3, 7.356], [5.411, 6.386, 5.334], [4.66, 1.943, 6.309], [0.157, 7.94, 5.087], [6.974, 6.236, 5.806], [3.063, 2.316, 16.244], [3.184, 1.994, 9.587], [8.417, 2.652, 11.08], [1.915, 0.639, 7.544], [9.534, 1.0, 5.752], [1.792, 3.168, 7.674], [2.84, 7.321, 5.169], [8.152, 7.243, 8.367], [7.395, 0.229, 7.971], [2.162, 9.77, 5.283], [4.149, 7.168, 7.47], [7.429, 4.682, 5.488], [3.195, 5.057, 6.254], [1.643, 8.293, 5.666], [4.502, 1.695, 11.857], [4.792, 6.734, 10.099], [9.048, 9.944, 5.485], [7.467, 2.858, 7.401], [9.529, 6.448, 11.501], [4.337, 4.102, 10.93], [5.877, 0.938, 11.392], [4.41, 3.12, 7.398], [1.981, 0.748, 5.899], [3.554, 2.686, 11.02], [0.643, 1.845, 9.684], [5.428, 9.011, 8.701], [2.069, 2.86, 11.759], [7.337, 3.072, 5.793], [9.196, 7.953, 7.339], [1.437, 8.235, 7.263], [4.022, 1.32, 15.316], [9.516, 1.572, 16.323], [4.619, 10.552, 16.133], [1.811, 0.931, 23.222], [0.058, 7.329, 23.647], [7.281, 10.013, 15.042], [1.814, 10.178, 21.638], [5.97, 8.896, 17.77], [5.312, 10.185, 21.635], [8.81, 0.932, 23.22], [5.311, 7.658, 21.836], [1.812, 10.122, 19.05], [5.311, 0.935, 23.219], [0.237, 0.446, 14.325], [1.745, 5.414, 18.318], [5.311, 2.408, 21.829], [1.082, 1.46, 15.875], [7.062, 8.772, 22.118], [7.062, 4.889, 23.592], [5.311, 6.184, 23.223], [0.063, 3.517, 22.12], [3.562, 4.888, 23.595], [10.111, 3.589, 19.858], [5.803, 8.926, 15.858], [2.42, 7.438, 16.125], [4.847, 6.02, 12.688], [1.27, 10.458, 17.009], [2.214, 8.196, 18.008], [9.8, 4.892, 15.242], [0.061, 4.887, 23.592], [8.812, 7.653, 21.826], [8.743, 4.027, 17.692], [7.064, 7.332, 23.645], [6.9, 3.667, 19.986], [7.062, 3.521, 22.118], [1.811, 7.65, 21.832], [1.766, 8.548, 14.676], [3.56, 8.77, 22.122], [9.565, 2.267, 18.288], [7.062, 10.139, 23.593], [0.06, 10.137, 23.589], [0.143, 0.837, 19.294], [1.811, 2.4, 21.831], [3.361, 9.077, 20.004], [7.3, 8.925, 19.964], [3.559, 7.33, 23.65], [8.512, 4.855, 19.562], [8.812, 2.403, 21.831], [3.945, 6.412, 19.714], [3.646, 3.585, 19.994], [2.81, 3.264, 18.196], [3.561, 3.521, 22.12], [5.189, 4.88, 19.5], [7.333, 7.201, 16.24], [7.552, 7.658, 18.251], [1.811, 6.181, 23.224], [5.311, 4.936, 21.637], [3.56, 2.08, 23.646], [3.562, 10.138, 23.596], [9.064, 10.038, 19.578], [7.06, 2.082, 23.644], [8.809, 10.181, 21.635], [2.372, 5.65, 15.211], [0.001, 5.252, 17.135], [8.812, 4.93, 21.634], [0.061, 2.078, 23.65], [6.811, 6.103, 19.23], [2.173, 6.997, 19.597], [9.341, 6.377, 18.486], [8.811, 6.183, 23.218], [0.36, 7.04, 16.282], [0.062, 8.766, 22.118], [1.813, 4.929, 21.639], [1.658, 10.014, 13.532], [7.684, 2.019, 14.64], [0.304, 8.8, 19.981], [1.125, 8.613, 12.257], [4.486, 4.265, 17.642], [9.824, 2.4, 11.92], [5.359, 0.215, 19.274], [7.997, 1.104, 18.874], [3.056, 1.244, 18.788], [0.874, 3.115, 17.304], [4.705, 4.902, 14.985], [9.59, 9.113, 15.587], [6.093, 10.069, 12.127], [0.628, 6.348, 13.426], [4.429, 7.474, 15.595], [7.494, 8.088, 11.911], [8.853, 7.257, 13.99], [8.949, 9.052, 17.866], [2.8, 0.812, 14.329], [8.198, 5.882, 15.054]]}, "run_times": ["melt and quench of 2 cells with the learned potential PET-MAD, 64 runs (164 atoms): 3,773 to 7,438 s each on 4 vCPUs (AMD EPYC).", "r²SCAN relaxation, 128 runs (164 atoms): 340 to 8,489 s each on 16 vCPUs (AMD EPYC, Intel Xeon).", "HSE06 single point, 4 runs (164 atoms): 819 to 1,460 s each on 16 vCPUs (AMD EPYC)."]}